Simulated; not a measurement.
{"formula": "C4H12F3FeN2O4S", "space_group": "P-1", "property": "relaxed structure and formation energy", "method": {"name": "r²SCAN+rVV10", "program": "dft", "known_error": "On molecular and organic crystals with hydrogen in our tests, none with a Hubbard U, it put 14 formation energies 0.1 eV per atom below their measured enthalpies, and made volumes 5% too small, on average. Its competing phases and elements may have used any of our builds. Put on one zero, their energies agreed within 0.13 meV per atom in nine of ten, but about one magnetic run in fifty ended in another state."}, "notes": ["The hull is built from a list of measured and predicted phases of these elements, in the same method. Most of those were relaxed by a learned potential and then loosely by DFT, which in a few left the potential's cell as it was.", "In our tests the cohesive energies of 22 transition metals missed by 0.4 eV per atom on average, and a compound carries its elements' errors in proportion.", "The formation energy leaves out zero-point energy, which matters with so much hydrogen, and in our tests those of compounds rich in N–H bonds lay 0.06 to 0.19 eV per atom below their measured enthalpies.", "An organic compound can lie far above the hull and still keep, since its bonds change only over high barriers.", "The groups are judged by their atoms' distances, and leave out bonds to metals.", "A label such as N1 counts that element's sites, in the structure's order.", "Our list of phases has no other structure of this formula, so none was compared.", "Without a U, the gap in r²SCAN+rVV10 of a compound with moments on an open d shell can be several times too narrow.", "r²SCAN+rVV10 can choose the wrong magnetic order, or give one to a crystal that really has none."], "values": {"formation_energy_eV_per_atom": -0.875, "energy_above_hull_meV_per_atom": 128, "cohesive_energy_eV_per_atom": 4.23, "band_gap_eV": 2.05, "gap_is_direct": true, "least_direct_gap_eV": 2.05, "density_g_per_cm3": 2.2, "volume_Å3_per_atom": 8.3, "magnetic_order": "ferrimagnetic", "kind_of_order_is_decided_in_this_method": true, "net_moment_μB_per_formula_unit": 0.0, "covalent_groups_of_non_metals_per_formula_unit": {"C4H12N2": 1, "SO4": 1}, "dimensions_of_bonding": 1, "is_polar": false, "nearest_neighbours_Å": {"N–H": 1.03, "H–C": 1.08, "O–S": 1.46, "H–F": 1.86, "Fe–F": 1.89}, "neighbours": {"N1 and N2": "2 H at 1.03 to 1.04 Å (108 to 109° apart) and 2 C at 1.49 to 1.50 Å (C–N–C 112°)", "H1": "1 N at 1.03 Å, facing 1 F at 2.02 Å (N–H···F 122°)", "H2, H5, H6, H7, H9, H10, H11 and H12": "1 C at 1.08 to 1.09 Å", "H3": "1 N at 1.04 Å, facing 1 O at 1.86 Å (N–H···O 161°)", "H4 and H8": "1 N at 1.03 Å, facing 1 F at 1.86 to 1.88 Å (N–H···F 135 to 144°)", "Fe1 and Fe2": "4 F at 1.89 to 1.96 Å and 2 O at 2.00 to 2.04 Å [FeF₄O₂ octahedron, angles 87 to 93°]", "C1, C2, C3 and C4": "2 H at 1.08 to 1.09 Å (109 to 111° apart), 1 N at 1.49 to 1.50 Å and 1 C at 1.50 to 1.51 Å (N–C–C 110 to 111°)", "O1 and O4": "1 S at 1.51 Å and 1 Fe at 2.00 to 2.04 Å (S–O–Fe 138 to 139°)", "O2 and O3": "1 S at 1.46 to 1.47 Å", "S": "4 O (1 at 1.46, 1 at 1.47 and 2 at 1.51 Å)", "F1 and F3": "1 H at 1.86 to 1.88 Å (bonded to another atom) and 1 Fe at 1.89 to 1.90 Å", "F2": "2 Fe at 1.95 and 1.96 Å (138° apart)"}, "shortest_distances_of_other_pairs_Å": {"Fe–Fe": 3.65}, "lowest_mixture_of_other_formulas": [{"formula": "(NH4)2FeF5·H2O", "space_group": "Pbcn", "share_of_atoms": 0.352, "formation_energy_eV_per_atom": -1.355, "structure_is_from": "the Materials Project"}, {"formula": "NH4HCO3", "space_group": "Pccn", "share_of_atoms": 0.324, "formation_energy_eV_per_atom": -0.965, "structure_is_from": "the Materials Project"}, {"formula": "C", "share_of_atoms": 0.116}, {"formula": "H2O", "space_group": "R-3", "share_of_atoms": 0.069, "formation_energy_eV_per_atom": -1.067, "structure_is_from": "the Materials Project"}, {"formula": "FeS2", "space_group": "Pnnm", "share_of_atoms": 0.056, "formation_energy_eV_per_atom": -0.57, "structure_is_from": "the Materials Project"}, {"formula": "(H3O)F", "space_group": "Pnma", "share_of_atoms": 0.046, "formation_energy_eV_per_atom": -1.363, "structure_is_from": "the Materials Project"}, {"formula": "NH4HF2", "space_group": "Pmna", "share_of_atoms": 0.037, "formation_energy_eV_per_atom": -1.183, "structure_is_from": "the Materials Project"}], "energy_above_that_mixture_meV_per_atom": 128}, "measured": ["The calculation began from the structure of COD 4000231 (Chemistry of Materials, 2003).", "Measured: volume 8.73 Å³/atom (293 K, diffraction)."], "structure": {"cell": {"a": 7.308, "b": 8.35, "c": 8.479, "alpha": 70.79, "beta": 73.2, "gamma": 69.27}, "sites": [["N", "2i", 0.0776, 0.1496, 0.4329], ["N", "2i", 0.3009, 0.5149, 0.9928], ["H", "2i", 0.0882, 0.1761, 0.3033], ["H", "2i", 0.137, 0.8452, 0.3425], ["H", "2i", 0.1319, 0.2374, 0.4556], ["H", "2i", 0.1581, 0.5939, 0.9824], ["H", "2i", 0.2217, 0.6977, 0.5288], ["H", "2i", 0.2103, 0.9527, 0.6265], ["H", "2i", 0.2484, 0.4578, 0.2593], ["H", "2i", 0.3074, 0.3871, 1.0011], ["H", "2i", 0.3178, 0.6542, 0.1499], ["H", "2i", 0.3589, 0.9606, 0.4167], ["H", "2i", 0.402, 0.5732, 0.7281], ["H", "2i", 0.4102, 0.7243, 0.8311], ["Fe", "1a", 0, 0, 0], ["Fe", "1d", 0.5, 0, 0], ["C", "2i", 0.1339, 0.8309, 0.4754], ["C", "2i", 0.2103, 0.968, 0.4942], ["C", "2i", 0.3476, 0.5168, 0.1518], ["C", "2i", 0.4386, 0.5854, 0.8382], ["O", "2i", 0.0916, 0.1658, 0.7845], ["O", "2i", 0.1095, 0.4509, 0.7845], ["O", "2i", 0.2747, 0.3258, 0.5397], ["O", "2i", 0.4054, 0.1983, 0.7985], ["S", "2i", 0.2187, 0.2907, 0.7256], ["F", "2i", 0.0461, 0.8323, 0.876], ["F", "2i", 0.2726, 0.9109, 0.0417], ["F", "2i", 0.3543, 0.1572, 0.14]], "relaxed_in": "r²SCAN+rVV10", "before_relaxation": {"source": "a measured one from the Crystallography Open Database", "space_group": "P-1", "cell": {"a": 7.352, "b": 8.57, "c": 8.592, "alpha": 70.78, "beta": 73.57, "gamma": 69.89}, "sites": [["N", "2i", 0.0873, 0.1391, 0.4275], ["N", "2i", 0.3015, 0.5164, 0.9938], ["H", "2i", 0.0855, 0.1736, 0.3115], ["H", "2i", 0.1202, 0.8394, 0.393], ["H", "2i", 0.1262, 0.2054, 0.4375], ["H", "2i", 0.1947, 0.5673, 0.9815], ["H", "2i", 0.196, 0.7094, 0.5513], ["H", "2i", 0.2154, 0.9538, 0.6023], ["H", "2i", 0.2659, 0.4784, 0.2338], ["H", "2i", 0.2927, 0.4327, 0.9961], ["H", "2i", 0.3279, 0.6356, 0.1508], ["H", "2i", 0.3323, 0.9434, 0.4398], ["H", "2i", 0.3993, 0.5694, 0.7493], ["H", "2i", 0.42, 0.6932, 0.8321], ["Fe", "1a", 0, 0, 0], ["Fe", "1d", 0.5, 0, 0], ["C", "2i", 0.1237, 0.8303, 0.4867], ["C", "2i", 0.2091, 0.9621, 0.4959], ["C", "2i", 0.3508, 0.5203, 0.1487], ["C", "2i", 0.4395, 0.579, 0.8402], ["O", "2i", 0.0934, 0.1606, 0.7878], ["O", "2i", 0.1212, 0.4343, 0.7841], ["O", "2i", 0.2776, 0.312, 0.546], ["O", "2i", 0.4053, 0.1886, 0.7998], ["S", "2i", 0.2232, 0.2795, 0.7278], ["F", "2i", 0.0542, 0.8339, 0.8803], ["F", "2i", 0.2674, 0.9163, 0.0509], ["F", "2i", 0.3652, 0.1563, 0.1338]]}}, "notes_on_the_results": {"notes": ["DFT reaches this structure both by itself and after a learned potential has taken the relaxation's first steps. No distortion of lower symmetry was looked for, except any that an order of spins or orbitals brings, so the crystal may be unstable against one.", "Through its 2 O and 4 F, each Fe shares corners with 2 Fe (Fe–F–Fe 138°) and 2 S. Through its 4 O, S shares corners with 2 Fe. That count leaves out N and C.", "The strongest bonds, judged by their lengths, form chains and separate C₄H₁₂N₂ groups, and the shortest contact between those is H–O at 1.86 Å. Between atoms other than H it is N–F at 2.70 Å.", "The formation energy is relative to N₂ molecules, H₂ molecules, ferromagnetic bcc Fe, graphite, O₂ molecules, orthorhombic S₈ and F₂ molecules.", "The FeS₂ in the mixture lies 7 meV per atom below its usual form, which is in space group Pa-3 (COD 7700358).", "Its opposed Fe moments are equal, as in an antiferromagnet, and it counts as ferrimagnetic only because no symmetry relates their sites.", "The band gap is direct, at a point near k = (0.5, 0.33, 0.21). Both edges of the gap belong to the spin of the positive moments. The valence bands are as high at the zone-boundary point k = (0.5, 0, 0), to within 0.01 eV. The conduction bands are as low at the zone-boundary point k = (0.5, 0.5, 0), to within 0.01 eV. Here k is in the reciprocal axes of the conventional cell."]}, "run_times": {"relaxation_and_ground_state": ["The learned potential PET-OMat, first guess at the structure, which DFT may not use (54 atoms): 28 s on 4 vCPUs (AMD EPYC).", "r²SCAN+rVV10 single point, 15 runs: from 8 s (54 atoms, 24 k-points, light settings) to 49 s (108 atoms, 18 k-points, spin-polarised, light settings) on 16 vCPUs (AMD EPYC), summing to 5.0 min.", "r²SCAN+rVV10 relaxation, 7 runs (spin-polarised): from 21 s (54 atoms, 12 k-points, 8 steps) to 77 s (108 atoms, 50 k-points, 2 steps) on 16 vCPUs (AMD EPYC), summing to 6.5 min.", "r²SCAN+rVV10 single point with band energies, 2 runs (54 atoms, 100 k-points, spin-polarised): 45 s (bands at 23 k-points) and 81 s (bands at 108 k-points) on 16 vCPUs (AMD EPYC).", "Together these used 3.6 vCPU-hours."]}}